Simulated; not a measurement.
{"formula": "RbLaTeSe", "space_group": "R3m", "property": "refractive index and optical absorption", "method": {"name": "r²SCAN+rVV10 by independent particles, moved to HSE06's gap, without excitons, local fields, phonons or spin–orbit coupling", "program": "dft", "known_error": "In our tests on 54 crystals with direct gaps over 1.2 eV, it missed the refractive index measured below the gap by 3% on average, while Abbe numbers were about a quarter too high, and absorption near the edge was often only half the measured."}, "notes": ["If p, d or f levels of Te form a band edge, spin–orbit coupling mixes them, which can shrink the spread between polarisations. r²SCAN+rVV10 misplaces the f levels of La, so the transitions from or to them are unreliable.", "The onsets share the error of HSE06's gap. In our tests on 150 semiconductors to which it gave 1 to 4 eV, HSE06 missed the measured gap by 0.3 eV on average, and was up to about 1 eV too narrow in ionic ones.", "Coordinates of k are in the reciprocal axes of the conventional cell.", "The remaining notes are on the crystal's structure and ground state.", "The gap in r²SCAN+rVV10 is typically 20 to 30% too narrow, by our tests.", "With spin–orbit coupling a gap in r²SCAN+rVV10 is usually too narrow, so it needn't be nearer the real one than the gap without."], "caution": "Some of these results are doubtful; see the notes after them.", "structure": {"cell": {"a": 4.567, "c": 24.503}, "sites": [["Rb", "3a", 0, 0, 0], ["La", "3a", 0, 0, 0.4903], ["Te", "3a", 0, 0, 0.2328], ["Se", "3a", 0, 0, 0.7613]], "relaxed_in": "r²SCAN+rVV10", "starting_structure": "a calculated one from the Open Quantum Materials Database"}, "values": {"refractive_index_at_long_wavelengths": 2.33, "electronic_permittivity": 5.44, "refractive_index_at_589_nm": 2.54, "refractive_index_at_589_nm_by_polarisation": {"across c": 2.61, "along c": 2.4}, "birefringence_at_long_wavelengths": 0.13, "birefringence_at_589_nm": 0.206, "abbe_number": null, "onset_of_direct_absorption_at_1_per_μm_eV": 2.91, "onset_above_band_gap_eV": 0.51, "onset_of_direct_absorption_at_10_per_μm_eV": 3.09, "direct_absorption_at_589_nm_per_μm": 0, "efficiency_of_an_ideal_solar_cell_0.5_μm_thick_by_direct_absorption_percent": 4.5}, "ground_state": {"method": "r²SCAN+rVV10", "program": "dft", "energy_above_hull_meV_per_atom": 11, "magnetic_order": "none"}, "notes_on_the_results": {"notes": ["Every transition is moved up by 0.42 eV, which makes the least direct gap 2.91 eV, as in HSE06. The band gap in HSE06 is 2.40 eV, and without phonons nothing is absorbed between the two.", "The transition across r²SCAN+rVV10's least direct gap, at the zone-boundary point k = (0, 0.5, 1), is allowed: its Kane energy 2|p|²/m is 1.51 eV, as a mean over polarisations (2.3 across c and 0.00 along c).", "Some polarisation reaches 1 per μm at 2.91 eV, and at 3.10 eV all of them do, a spread of 0.19 eV. By axis, it is first reached at 2.91 eV across c and 3.10 eV along c.", "Up to 10 eV, the mean ε₂, smoothed by 0.1 eV, has peaks of 6.8 at 3.4 eV, 6.8 at 4.1 eV and 8.6 at 6.2 eV.", "The mean index rises by 0.2245 from 656 to 486 nm, for an Abbe number of 6.9, which doesn't count, since with phonons the crystal would absorb some of that light across its indirect gap.", "Sunlight (AM1.5G) offers 7.5 mA/cm² above the band gap of 2.40 eV, of which a film 500 nm thick on a mirror, with no reflection at its front, absorbs 2.3 by direct transitions. With only the radiative loss of a perfect absorber with that gap, a film's efficiency would be 4.5%. With so indirect a gap a real film also absorbs with a phonon's help, as silicon does, and could be far more efficient.", "Spin–orbit coupling, which is left out, narrows the least direct gap by 0.15 eV, and may move the onsets by as much."]}, "run_times": {"this_property": ["HSE06 single point with band energies (4 atoms, 64 k-points, bands at 2 k-points): 15 s on 16 vCPUs (Intel Xeon).", "r²SCAN+rVV10 single point with independent-particle optics (4 atoms, 108 k-points, 64 bands, k·p interpolation between the k-points): 32 s on 4 vCPUs (Intel Xeon).", "r²SCAN+rVV10 single point with independent-particle optics (4 atoms, 108 k-points, 1 k-point for the optics, 22 empty bands): 26 s on 4 vCPUs (Intel Xeon).", "Together these used 7.9 vCPU-minutes."]}}